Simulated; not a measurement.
{"formula": "Zr2FeCu", "space_group": "Fm-3m", "property": "optical response and colour of a metal", "method": {"name": "r²SCAN", "program": "dft", "known_error": "In our tests on 21 metals, its reflectance near 633 nm missed the measured one by 4 percentage points in the median, but by 19 to 28 in copper, TiN and AuAl₂, and in an earlier test by 38 in VN."}, "notes": ["The spectrum is that of independent particles, without local fields or spin–orbit coupling. The free electrons' damping isn't calculated, but taken as 0.1 eV. The transitions between bands are smeared by 0.1 eV, and their lifetimes, which would smooth peaks and dips, are left out.", "A reflectance is a flat surface's at normal incidence, and the colour is that of its mirror reflection in daylight. They and ε are means over polarisations. The film is free-standing and has that mean ε, and the sunlight is AM1.5G. The sphere is far smaller than the wavelength, and a value for a range is a mean over photon energy. The dip is the lowest clear local minimum from 390 to 750 nm, and its place is only rough.", "r²SCAN puts the filled d bands of Cu too high, so any transitions from them begin too low, in a true metal by some tenths of an eV. These are the figures of the magnetic order that is given, and can change much with that order. The plasma energy and colour can be far off if the moments are false.", "The lowest plasmon is taken as the first energy at which ε₁ rises through zero with an ε₂ under 2, or under 5 if that zero is sharp. The strongest peak of energy loss can lie far higher. Over 8 eV ε₁ often grazes zero, so the plasmon can be many eV wide, and another zero could have counted. Its energy hasn't been tested against measurement.", "The remaining notes are on the crystal's structure and ground state.", "r²SCAN puts the magnetic metals Cr, Fe and Co too low in energy beside many of their compounds, so one that has been made can seem unstable, most of all where that element is among its competing phases.", "r²SCAN can give a metal moments that are too large, or that the real one lacks, and can choose the wrong order."], "structure": {"cell": {"a": 6.472}, "sites": [["Zr", "8c", 0.25, 0.25, 0.25], ["Fe", "4a", 0, 0, 0], ["Cu", "4b", 0.5, 0.5, 0.5]], "relaxed_in": "r²SCAN", "starting_structure": "a calculated one from the Alexandria database"}, "values": {"unscreened_plasma_energy_of_free_electrons_eV": 4.49, "lowest_plasmon_eV": 14.87, "interband_onset_eV": null, "reflectance_percent": {"450 nm": 46, "550 nm": 46, "633 nm": 49, "650 nm": 49}, "permittivity_at_633_nm": {"ε1": 0.83, "ε2": 16}, "dip_in_reflectance": {"wavelength_nm": 480, "reflectance_percent": 44}, "interband_ε2": {"0.5 eV": 57, "0.75 eV": 34, "1 eV": 35, "1.25 eV": 26, "1.5 eV": 18, "2 eV": 16, "3 eV": 15, "5 eV": 8.4}, "colour_CIELAB": {"L*": 74, "a*": 3, "b*": 1, "C*": 4}, "sunlight_absorbed_by_an_opaque_piece_percent": 43, "daylight_through_a_10_nm_film_percent": 30, "absorption_of_a_small_sphere_in_water_um2_per_um3": {"400 to 700 nm": 15, "700 to 1350 nm": 6.4}, "mean_interband_ε2_from_800_to_2500_nm": 32}, "ground_state": {"method": "r²SCAN", "program": "dft", "energy_above_hull_meV_per_atom": 89, "magnetic_order": "ferrimagnetic"}, "notes_on_the_results": {"notes": ["The mean ε₁ first rises through zero at 1.84 eV, but with an ε₂ of 16 that is too damped to count as a plasmon. The lowest zero that is sharp, or has little loss, is the plasmon at 14.87 eV.", "The mean ε₂ of the transitions between bands is already over 1 at 0.3 eV, the lowest energy that is looked at, so no onset is given. A clear window, in which it stays under 1 just above the plasmon, is looked for only where the plasmon lies under 5 eV.", "The absorption of a small sphere of it in water has no strong, clear peak between 0.5 and 5 eV, but rises to 64 μm² per μm³ by 5 eV. The sphere's plasmon needs ε₁ near −3.5 and a small ε₂."]}, "run_times": {"this_property": ["r²SCAN single point with independent-particle optics (4 atoms, 15×15×15 k-mesh, 66 bands, k·p interpolation between the k-points, spin-polarised): 84 s on 4 vCPUs (Intel Xeon)."]}}